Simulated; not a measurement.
{"formula": "Cs3Ce3ThTe8", "space_group": "R-3m", "property": "Bader charges", "method": {"name": "r²SCAN+rVV10, with Bader's analysis of the density", "program": "our DFT code", "known_error": "In our tests on over 100 crystals, our DFT code's and VASP's mean charges of an element differed by 0.01 e in the median, and by about 0.3 e at most, in perchlorates, where our DFT code's match a calculation with all the electrons."}, "notes": ["A Bader charge is not an oxidation state: in a salt it's usually smaller, and in an alloy it also counts how the atoms share the space.", "Our own script averages the atoms' charges, and gives any maximum of the density on a bond between two like atoms of a non-metal or metalloid to those atoms.", "The values leave out spin–orbit coupling.", "The remaining notes are on the crystal's structure and ground state.", "r²SCAN leaves the 4f electron of trivalent Ce at the Fermi level, which can make an insulator a metal. A partly filled 4f shell has several states in r²SCAN, and a calculation can end in one that is up to 0.1 eV per atom above the lowest.", "r²SCAN+rVV10 can choose the wrong magnetic order, or give one to a crystal that really has none."], "caution": "The crystal's structure or ground state is in some doubt; see the notes after the results.", "values": {"mean_charges_e": {"Cs": 0.78, "Ce": 1.72, "Th": 2.07, "Te": -1.2}, "mean_basin_volumes_Å3": {"Cs": 41.0, "Ce": 23.1, "Th": 24.3, "Te": 51.9}}, "structure": {"cell": {"a": 9.251, "c": 26.944}, "sites": [["Cs", "9d", 0.5, 0, 0.5], ["Ce", "9e", 0.5, 0, 0], ["Th", "3a", 0, 0, 0], ["Te", "6c", 0, 0, 0.268], ["Te", "18h", 0.164, 0.836, 0.0647]], "relaxed_in": "r²SCAN+rVV10", "starting_structure": "a calculated one from the Alexandria database"}, "ground_state": {"method": "r²SCAN+rVV10", "program": "our DFT code", "energy_above_hull_meV_per_atom": 10, "magnetic_order": "ferromagnetic", "kind_of_order_is_decided_in_this_method": false}, "notes_on_the_results": {"notes": ["The basins leave out 5% of the cell, where the density is under 0.001 electrons per bohr³.", "The remaining notes are on the crystal's structure and ground state.", "The magnetic order is undecided, since the lowest states are too close to rank with confidence.", "The magnetic order is in doubt, since the runs that ranked the orders may have filled the orbitals differently.", "Beside the open 4f shell of trivalent Ce, the gap in r²SCAN+rVV10 usually opens at the 4f levels, and one of this size was typically a third of HSE06's in our tests."]}, "run_times": {"this_property": ["Our DFT code, r²SCAN+rVV10 single point with Bader charges (15 atoms, 4×4×4 k-mesh, spin-polarised): 94 s on 16 vCPUs (Intel Xeon)."]}}